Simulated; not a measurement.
{"formula": "MoO3", "space_group": "Pnma", "property": "the electronic and static permittivities, Born charges and optical vibrations at Γ", "method": {"name": "the dielectric response, starting from the crystal as relaxed in LDA", "program": "our DFT code", "run_in": "LDA", "as_run": ["Our DFT code calculated the response to a field and the vibrations at Γ by perturbation theory in LDA, for the relaxed crystal."], "by_quantity": ["birefringence: LDA, of the electrons alone, at long wavelengths; in size", "refractive index: LDA, of the electrons alone, at long wavelengths"], "in_general": "Perturbation theory gives the electronic permittivity and, except in most magnets, the Born charges. Where it can't take the ground state's functional, another stands in. Harmonic vibrations give the ions' part. Against measurements, r²SCAN's electronic permittivity was typically 5% off (HSE06's 2%), at worst 31% high or 66% low, and the top frequency 3%. Across 120 crystals, r²SCAN's static permittivity was typically 4% off below 20, and 21% above. Our DFT code gives the electrons' response and force constants. A repeat uses VASP. Our own scripts take slopes where runs give only forces or Berry phases, impose symmetry and sum rules, find the modes, and apply Gonze and Lee's formulas."}, "notes": ["Our DFT code calculated the response to a field and the vibrations at Γ by perturbation theory in LDA, for the relaxed crystal."], "structure": {"cell": {"a": 13.693, "b": 3.667, "c": 3.819}, "sites": [["Mo", "4c", 0.1043, 0.25, 0.0641], ["O", "4c", 0.0871, 0.25, 0.5207], ["O", "4c", 0.2258, 0.25, 0.0282], ["O", "4c", 0.4339, 0.25, 0.498]], "relaxed_in": "LDA", "starting_structure": "a measured one from the Crystallography Open Database"}, "values": {"electronic_permittivity": 5.92, "static_permittivity": 20.3, "refractive_index": 2.434, "birefringence": 0.464, "lowest_optical_vibration_at_Γ_in_cm⁻¹": 46, "highest_vibration_at_Γ_without_the_longitudinal_shift_in_cm⁻¹": 1045, "highest_vibration_at_Γ_with_the_longitudinal_shift_in_cm⁻¹": 1048}, "notes_on_the_results": {"notes": ["Electronic permittivity ε∞, with the ions held: 4.53 along a, 6.72 along b and 6.53 along c, with a mean of 5.92. Well below the gap and above the vibrations, the mean gives a refractive index of 2.434, and the birefringence is 0.464. Light that passes straight through the layers has indices of 2.555 and 2.591, which differ by 0.036.", "Born charges in e, as means over directions: Mo +6.81 (principal values +4.71, +7.68 and +8.03), O1 −2.56 (principal values −5.71, −1.30 and −0.68), O2 −1.21 (principal values −2.41, −0.65 and −0.57), O3 −3.03 (principal values −6.16, −1.80 and −1.14).", "Static permittivity, with the ions free and the cell held: 7.11 along a, 37.3 along b and 16.5 along c, with a mean of 20.3. For a field straight across the layers it is 7.11. Of the 14.4 that the ions add to the mean, 5.91 comes from the vibration at 239 cm⁻¹ (kinetic energy 70% O and 30% Mo), 2.22 from that at 554 cm⁻¹ (96% O) and 2.07 from that at 177 cm⁻¹ (100% O). The polar vibrations' mean frequency, weighted by what each adds and taken over inverse squares, is 267 cm⁻¹. That leaves out those under 177 cm⁻¹, which together add only 0.02.", "Optical vibrations at Γ, without the longitudinal shift, run from 46 to 1045 cm⁻¹, and number 45. The lowest one's kinetic energy is 67% Mo and 33% O, and the highest one's 85% O and 15% Mo. With the field that a long polar wave brings, the highest frequency in any direction is 1048 cm⁻¹."]}, "run_times": {"this_calculation": ["Our DFT code, LDA DFPT Γ-point phonons, permittivity and Born charges with their ground state (16 atoms, 100 k-points, 400-point k-mesh for the field's response in a reduced basis): 2.1 min on 16 vCPUs (AMD EPYC)."]}}